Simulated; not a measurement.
{"formula": "Sr2CdUO6", "space_group": "P2_1/c", "property": "lattice thermal conductivity", "of": {"temperature_K": 600}, "method": {"name": "the phonons' Boltzmann equation with three-phonon, four-phonon and isotope scattering, and wave-like tunnelling between branches, on forces from r²SCAN", "program": "The DFT code, phono3py 4.13 and FourPhonon 1.3, with our own scripts for the force constants", "known_error": "In our tests near 300 K, some in PBEsol, crystals that were too anharmonic for this method or had imaginary modes came out at 0.3 to 4 times the measured value."}, "notes": ["The crystal is taken as perfectly ordered, and any mixing of its elements on one kind of site, as in a solid solution, would usually lower the conductivity, and greatly if their masses differ widely.", "Wavevectors q are in the reciprocal axes of the conventional cell.", "The vibrations are calculated without spin–orbit coupling, which can shift them with such heavy atoms.", "The remaining notes are on the crystal's structure and ground state.", "Where empty 5f levels set the gap, that in r²SCAN can be far narrower than a hybrid functional's, and we haven't tested it against measurement.", "With spin–orbit coupling a gap in r²SCAN is usually too narrow, so it needn't be nearer the real one than the gap without."], "caution": "Some of these results are doubtful; see the notes after them.", "structure": {"cell": {"a": 5.902, "b": 6.06, "c": 10.219, "beta": 124.8}, "sites": [["Sr", "4e", 0.2344, 0.0493, 0.7476], ["Cd", "2a", 0, 0, 0], ["U", "2d", 0.5, 0, 0.5], ["O", "4e", 0.1677, 0.19, 0.4526], ["O", "4e", 0.2547, 0.7191, 0.4424], ["O", "4e", 0.3637, 0.0391, 0.2633]], "relaxed_in": "r²SCAN", "starting_structure": "a calculated one from the Materials Project"}, "values": {"conductivity_W_per_m_K": null}, "ground_state": {"method": "r²SCAN", "program": "dft", "energy_above_hull_meV_per_atom": 2, "magnetic_order": "none"}, "notes_on_the_results": {"notes": ["The conductivity isn't settled, since at 600 K the calculated widths of its phonons are on average 9.1% of their frequencies, and we trust this perturbation theory only up to 8%. The fitted force constants give no imaginary phonon.", "The solution itself came to 1.63 W/(m K), as a mean over directions. That and the figures below may be far off, and count as no values. In our tests, crystals that were too anharmonic mostly came out at 0.4 to 0.9 times their measured conductivities, but CuI at 4 times. The force constants were fitted to the forces in 70 randomly displaced supercells, with Born charges found by perturbation theory with r²SCAN.", "By direction, the solution came to 1.67 W/(m K) along a, 1.58 along b and 1.62 along c.", "The heat capacity is 2.64 MJ/(m³ K). In displacements as large as classical thermal motion's, the cubic forces are 21% of the harmonic ones. The strongest bonds set that figure, which says little of a loosely held atom. Over all the modes, most of which carry little heat, the phonons' widths are on average 9.1% of their frequencies. Four-phonon collisions make 21% of the scattering of those that carry the heat.", "Half of the heat is carried by phonons below 53 cm⁻¹, and nine tenths below 468, in a spectrum that reaches 714 and whose widest gap runs from 661 to 704. Half is carried by free paths of over 8.0 nm, in modes that hold 0.80% of the heat capacity. Half is carried by phonons that are faster than 2.4 km/s, and half by those that live longer than 3.1 ps. These medians follow whichever modes still carry the heat, so more scattering can raise them.", "By frequency, in steps of 100 cm⁻¹ from zero, the shares of the heat are 73, 7, 1, 3, 9 and 4%, with 2% above 600. By branch, counted from the lowest at each wavevector, the first 6 carry 20, 23, 20, 5, 2 and 1%, and the other 54 together 29%.", "These are the 8 modes with the largest shares of the heat on this mesh of 315 wavevectors, each with its number of equivalent wavevectors, its frequency, speed and lifetime, and their joint share: branch 3 at q = (1/9, 0, 0), ×2, 39 cm⁻¹, 4.9 km/s, 9.9 ps, 3.5%; branch 3 at q = (0, 1/7, 0), ×2, 40 cm⁻¹, 4.9 km/s, 7.5 ps, 3.0%; branch 3 at q = (1/9, 0, −1/5), ×2, 36 cm⁻¹, 4.8 km/s, 9.1 ps, 3.0%; branch 3 at q = (0, 1/7, 1/5), ×4, 56 cm⁻¹, 4.7 km/s, 3.8 ps, 2.3%; branch 2 at q = (1/9, 1/7, −1/5), ×4, 27 cm⁻¹, 2.5 km/s, 13 ps, 2.1%; branch 2 at q = (0, 1/7, 0), ×2, 22 cm⁻¹, 2.7 km/s, 16 ps, 2.0%; branch 2 at q = (0, 0, 1/5), ×2, 22 cm⁻¹, 2.7 km/s, 18 ps, 2.0%; branch 3 at q = (1/9, 1/7, −1/5), ×4, 53 cm⁻¹, 4.7 km/s, 3.3 ps, 1.9%. The modes nearest Γ also stand for the longer waves that the mesh misses, so their shares, and those of the lowest frequencies, depend on the mesh. The four-phonon rates are sampled at random, so the lifetime and share of a mode that is scattered mostly that way can be far off.", "It would be 19% higher without four-phonon scattering, the same with one isotope of each element, and the same by relaxation times. Tunnelling between modes gives 36% of it, or 0.59 W/(m K), which is left out of the shares of the heat above. Our own correction for the longest sound waves, which phono3py's mesh samples poorly, gives 10% of the conductivity. In grains of 100 nm, whose walls scatter every phonon, it is 1.48 W/(m K), or 91% as much. That includes 0.59 W/(m K) of tunnelling, which was calculated again with the walls' scattering added to the modes' widths. Of the heat in those grains, tunnelling aside, half is carried below 56 cm⁻¹ and nine tenths below 482, and the lowest three branches carry 58%. With tunnelling, the conductivity within such a grain is 1.52 W/(m K) along a, 1.44 along b and 1.49 along c. Tunnelling isn't calculated again for the mean values without four-phonon scattering and with one isotope of each element, but is held at 0.59 W/(m K).", "By the fitted force constants, the lowest optical mode at Γ is 65 cm⁻¹, with 48% of its kinetic energy on U, 31% on Sr and 17% on O; and the lowest mode of the waves that double the cell, at q = (0, 0, 1/2), is 47 cm⁻¹, moving the atoms mostly along a, with 41% of its kinetic energy on U, 27% on Sr, 16% on O and 15% on Cd. A mode can be low because its atoms are heavy, so these shares needn't show which atom is held most loosely.", "At 600 K its phonons are strongly damped. Heat then also shifts their frequencies, which is left out, and can change the value by a third or more.", "A separate calculation of its harmonic spectrum, by frozen waves, found no imaginary mode at its own wavevectors."]}, "run_times": {"this_property": ["Drawing of randomly displaced supercells: 2 s on 4 vCPUs (Intel Xeon).", "r²SCAN single point, 58 runs: from 9 s (100 atoms, 2 k-points) to 35 s (100 atoms, 6 k-points) on 16 vCPUs (AMD EPYC), summing to 19 min.", "r²SCAN single point, 16 runs: from 23 s (60 atoms, 4 k-points) to 29 s (80 atoms, 2 k-points) on 4 vCPUs (AMD EPYC), summing to 7.2 min.", "r²SCAN DFPT permittivity and Born charges with their ground state (20 atoms, 60 k-points, 96-point k-mesh for the field's response in a reduced basis): 3.8 min on 16 vCPUs (AMD EPYC).", "phono3py and FourPhonon, phonon Boltzmann transport with three-phonon scattering and randomly sampled four-phonon processes, after a fit of force constants to given forces (20 atoms, 315 three-phonon q-points): 5.8 min on 16 vCPUs (AMD EPYC).", "Together these used 8.1 vCPU-hours."]}}